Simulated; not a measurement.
{"formula": "CuMn4O8", "space_group": "C2/m", "property": "relaxed structure and formation energy", "method": {"name": "r²SCAN+U (U = 1.7 eV on Mn)", "program": "dft", "known_error": "On oxides and halides with a U in our tests, it missed measured formation enthalpies by 0.03 eV per atom and volumes by 1% on average. Its competing phases and elements may have used any of our builds. Put on one zero, their energies agreed within 0.13 meV per atom in nine of ten, but about one magnetic run in fifty ended in another state."}, "notes": ["A learned potential took the relaxation's first steps, and DFT finished it. No distortion of lower symmetry was looked for, except any that an order of spins or orbitals brings, so the crystal may be unstable against one.", "The hull is built from a list of measured and predicted phases of these elements, in the same method. Most of those were relaxed by a learned potential and then loosely by DFT, which in a few left the potential's cell as it was.", "The energies of the metals with a U, and of O₂, F₂ and Cl₂, each have a shift that is fitted to measured formation enthalpies.", "A label such as Mn1 counts that element's sites, in the structure's order.", "The formation energy is relative to fcc Cu, Mn's fitted energy and O₂'s fitted energy.", "r²SCAN binds monovalent Cu in oxides too weakly against divalent Cu and the metal, by about 0.1 eV for each Cu atom in our test against measurement. So it makes Cu₂O unstable against CuO and Cu, though the real one is stable.", "r²SCAN+U can choose the wrong magnetic order, or give one to a crystal that really has none."], "caution": "Some of these results are doubtful; see the notes after them.", "values": {"formation_energy_eV_per_atom": -1.703, "energy_above_hull_meV_per_atom": 53, "band_gap_eV": 0.69, "gap_is_direct": false, "least_direct_gap_eV": 0.75, "density_g_per_cm3": 4.51, "volume_Å3_per_atom": 11.65, "magnetic_order": "ferrimagnetic", "kind_of_order_is_decided_in_this_method": true, "net_moment_μB_per_formula_unit": 13.0, "dimensions_of_bonding": 3, "is_polar": false, "nearest_neighbours_Å": {"Mn–O": 1.87, "Cu–O": 1.97}, "neighbours": {"Cu": "6 O (4 at 1.97 and 2 at 2.48 Å)", "Mn1": "6 O (2 at 1.91, 2 at 1.93 and 2 at 2.31 Å)", "Mn2": "6 O (1 at 1.87, 4 at 1.92 and 1 at 1.95 Å) [MnO₆ octahedron, angles 84 to 107°]", "O1": "3 Mn (1 at 1.87 and 2 at 1.93 Å)", "O2": "3 Mn (2 at 1.91 and 1 at 1.95 Å) and 1 Cu at 2.48 Å", "O3": "3 Mn (2 at 1.92 and 1 at 2.31 Å) and 1 Cu at 1.97 Å"}, "shortest_distances_of_other_pairs_Å": {"Cu–Mn": 2.67, "Mn–Mn": 2.83}, "lowest_mixture_of_other_formulas": [{"formula": "Mn5O8", "space_group": "C2/m", "share_of_atoms": 0.5, "formation_energy_eV_per_atom": -1.976, "structure_is_from": "the Materials Project"}, {"formula": "MnO2", "space_group": "P4_2/mnm", "share_of_atoms": 0.346, "formation_energy_eV_per_atom": -1.836, "structure_is_from": "the Materials Project"}, {"formula": "CuO", "space_group": "C2/c", "share_of_atoms": 0.154, "formation_energy_eV_per_atom": -0.845, "structure_is_from": "the Materials Project"}], "energy_above_that_mixture_meV_per_atom": 51}, "structure": {"cell": {"a": 9.96, "b": 5.67, "c": 7.147, "beta": 131.35}, "sites": [["Cu", "2a", 0, 0, 0], ["Mn", "4h", 0, 0.2494, 0.5], ["Mn", "4i", 0.2642, 0, 0.9917], ["O", "4i", 0.1747, 0, 0.6652], ["O", "4i", 0.332, 0, 0.3173], ["O", "8j", 0.0844, 0.2278, 0.8887]], "relaxed_in": "r²SCAN+U (U = 1.7 eV on Mn)", "before_relaxation": {"source": "a calculated one from the Alexandria database", "space_group": "C2/m", "cell": {"a": 10.14, "b": 5.782, "c": 7.161, "beta": 130.74}, "sites": [["Cu", "2a", 0, 0, 0], ["Mn", "4h", 0, 0.2491, 0.5], ["Mn", "4i", 0.2644, 0, 0.9911], ["O", "4i", 0.1728, 0, 0.6593], ["O", "4i", 0.3337, 0, 0.3211], ["O", "8j", 0.0849, 0.2269, 0.8883]]}}, "notes_on_the_results": {"notes": ["Through its 6 O, Cu shares faces with 2 Mn, and corners with 12 Mn. Through its 6 O, Mn1 shares edges with 6 Mn, and corners with 4 Cu. Through its 6 O, Mn2 shares a face with 1 Cu, edges with 6 Mn, and corners with 2 Cu.", "The crystal lies 53 meV per atom above another structure of this formula, one from our own calculations in space group Pmn2_1. That structure has a formation energy of −1.756 eV per atom and 10.2 Å³ per atom, and is listed with 26 atoms in its primitive cell. On its own mesh of k-points, that structure's gap is 0.2 eV in r²SCAN+U (a full calculation may find another magnetic order, and a gap that differs by about 1 eV).", "Occupations of the d shells' natural orbitals, out of 1 for each spin, with U = 1.7 eV on Mn: Mn1, majority 1.00, 0.99 × 2, 0.97, 0.48 and minority 0.26, 0.13, 0.09, 0.07, 0.05; Mn2, majority 0.99 × 3, 0.53, 0.51 and minority 0.32, 0.31, 0.12 × 2, 0.11.", "The electrons with a U may settle in several states, and this is the lowest that a search found in this cell.", "The band gap is indirect, from Γ to a point near k = (0.5, 0, 0.04). Both edges of the gap belong to the majority spin. The least direct gap within one spin lies at Γ. Here k is in the reciprocal axes of the conventional cell.", "The crystal has moments on Cu, which has no U, and in our tests on such compounds the gap in r²SCAN+U was typically a third of HSE06's."]}, "run_times": {"relaxation_and_ground_state": ["The learned potential PET-OMat, first guess at the structure, which DFT may not use (13 atoms): 12 s on 4 vCPUs (AMD EPYC).", "r²SCAN+U single point (13 atoms, 4×4×4 k-mesh, spin-polarised): 31 s on 4 vCPUs (AMD EPYC).", "r²SCAN+U search for the lowest filling of the orbitals, 2 runs (13 atoms, 18 k-points, spin-polarised, light settings): 12 to 27 s each on 4 vCPUs (AMD EPYC).", "r²SCAN+U single point, 17 runs (13 atoms, spin-polarised): from 10 s (32 k-points, light settings) to 27 s (5×5×5 k-mesh, light settings) on 4 vCPUs (AMD EPYC), summing to 5.3 min.", "r²SCAN+U single point, 31 runs (spin-polarised): from 7 s (13 atoms, 144 k-points, light settings) to 20 s (26 atoms, 72 k-points, light settings) on 16 vCPUs, summing to 6.7 min.", "r²SCAN+U relaxation, 2 runs (13 atoms, 5×5×5 k-mesh, spin-polarised): 15 s (7 steps) and 16 s (8 steps) on 16 vCPUs (AMD EPYC).", "r²SCAN+U single point with band energies, 2 runs (13 atoms, 256 k-points, spin-polarised): 14 s (bands at 16 k-points) and 21 s (bands at 216 k-points) on 16 vCPUs (AMD EPYC).", "Together these used 2.5 vCPU-hours."]}}